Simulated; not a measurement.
{"formula": "MgF2", "space_group": "P4_2/mnm", "property": "a dopant's or impurity's charge states, levels and formation energy", "of": {"defect": "P on Mg's site"}, "series": ["Guests on Mg's site in MgF2 (P4_2/mnm)", "P on Mg's site in different crystals"], "results": {"r²SCAN": {"method": {"name": "r²SCAN supercell at one k-point, searched from several starting structures in PBEsol, corrected for its size, and set against HSE06's band edges, with the energies of the states that are stable or nearly so from a larger supercell of 192 atoms", "program": "VASP 6.6.1 for the supercells and the alignment of the band edges, and our DFT code for the host's permittivities, gap in HSE06 and competing phases, with our own scripts for the search, the relaxations and the size correction", "known_error": "As it's run here, against 16 measured levels of s and p elements on a site (12 in Si or Ge), this method was 0.09 eV off on average, or 7% of the gap (34% at worst), where guessing mid-gap is 31% off. That passed our mark. It gave no value for 2 more. The tests of the method as it's run here weren't blind: the calculation, and our rules for which values count, were refined after results on those cases had been seen, though nothing was fitted to them. Formation energies were checked only for 8 interstitial 3d metals in Si, and were 0.43 eV (16%) from measured ones on average, and mostly too low.", "formation_energies": "They are VASP's, all lowered by 0.17 eV, which is our DFT code's difference from it on single points at a charge of +1, each with its own elements. That is because VASP's PAW files here are lighter. At a charge of +3 the shifted energy still lies about 0.34 eV above our DFT code's."}, "values": {"host_band_gap_in_HSE06_eV": 9.47, "stable_charges": [3, 1, 0, -1, -2, -3], "transition_levels": [{"charges": "+3/+1", "above_valence_band_eV": 3.46, "below_conduction_band_eV": 6.0}, {"charges": "+1/0", "above_valence_band_eV": 6.1, "below_conduction_band_eV": 3.36}, {"charges": "0/-1", "above_valence_band_eV": 7.44, "below_conduction_band_eV": 2.03}, {"charges": "-1/-2", "above_valence_band_eV": 7.63, "below_conduction_band_eV": 1.83}, {"charges": "-2/-3", "above_valence_band_eV": 8.65, "below_conduction_band_eV": 0.82}], "formation_energy_with_fermi_level_at_valence_band_top_eV": {"+3": -8.56, "+2": -4.52, "+1": -1.64, "0": 4.47, "-1": 11.91, "-2": 19.54, "-3": 28.19, "-4": 37.69, "-5": 47.49}, "formation_energy_with_fermi_level_in_mid_gap_eV": 3.1, "growth_for_these_energies": {"favours_the_defect": "most", "chemical_potentials_from_elements_at_0_K_eV": {"P": 0.0, "Mg": -4.81}, "in_equilibrium_with": ["elemental P", "solid PF₅ from the Materials Project"]}, "unpaired_electrons": {"+3": 0, "+1": 0, "0": 1, "-1": 0, "-2": 1, "-3": 0}, "capture_of_a_carrier": {"charge_before": 0, "captures": "hole", "zero_phonon_line_eV": 6.1, "relaxation_energy_eV": 2.84, "mean_phonon_energy_meV": 42, "huang_rhys_factor": 68.4, "classical_barrier_to_nonradiative_capture_eV": 0.93, "emission_peak_if_radiative_eV": 3.26, "emission_width_at_300_K_eV": 0.99}}, "bader_charges": {"method": "Bader's partition of r²SCAN's density in our DFT code, on VASP's structures and spins, in units of e. They are usually much smaller than formal charges.", "by_the_cell's_charge": {"+3": {"guest": 4.05, "atom_that_it_replaces": 1.8, "nearest_neighbours": [{"element": "F", "count": 6, "mean_charge": -0.84, "in_the_perfect_crystal": -0.9}]}, "+1": {"guest": 2.27, "atom_that_it_replaces": 1.8, "nearest_neighbours": [{"element": "F", "count": 4, "mean_charge": -0.82, "in_the_perfect_crystal": -0.9}]}, "0": {"guest": 1.4, "atom_that_it_replaces": 1.8, "nearest_neighbours": [{"element": "F", "count": 4, "mean_charge": -0.81, "in_the_perfect_crystal": -0.9}]}, "−1": {"guest": 0.71, "atom_that_it_replaces": 1.8, "nearest_neighbours": [{"element": "F", "count": 4, "mean_charge": -0.84, "in_the_perfect_crystal": -0.9}]}, "−2": {"guest": 0.05, "atom_that_it_replaces": 1.8, "nearest_neighbours": [{"element": "F", "count": 1, "mean_charge": -0.85, "in_the_perfect_crystal": -0.9}]}, "−3": {"guest": -0.7, "atom_that_it_replaces": 1.8, "nearest_neighbours": [{"element": "F", "count": 1, "mean_charge": -0.85, "in_the_perfect_crystal": -0.9}]}}}, "second_code": {"method": "Our DFT code repeated the stable states in r²SCAN as single points on VASP's structures and spins, with its own PAW files and its own energies of the elements. It then searched each for a lower electronic state, with the spin free and the atoms held. The structures, the band edges, any change in a larger supercell and any hydrogen-like estimate are taken from the first calculation, so those aren't checked.", "levels_above_valence_band": {"(+3/+1)": {"VASP_eV": 3.46, "dft_eV": 3.63, "difference_as_percent_of_the_gap": 1.8}, "(+1/0)": {"VASP_eV": 6.1, "dft_eV": 6.24, "difference_as_percent_of_the_gap": 1.4}, "(0/−1)": {"VASP_eV": 7.44, "dft_eV": 7.43, "difference_as_percent_of_the_gap": -0.1}, "(−1/−2)": {"VASP_eV": 7.63, "dft_eV": 7.6, "difference_as_percent_of_the_gap": -0.3}, "(−2/−3)": {"VASP_eV": 8.65, "dft_eV": 8.61, "difference_as_percent_of_the_gap": -0.5}}, "formation_energy_from_the_elements_in_mid_gap": {"VASP_eV": 8.08, "dft_eV": 7.91, "difference_as_percent": -2.1}, "search_by_charge": {"+3": "It found no state more than 0.05 eV lower.", "+1": "It found no state more than 0.05 eV lower.", "0": "It found no state more than 0.05 eV lower.", "−1": "It found no state more than 0.05 eV lower.", "−2": "It found no state more than 0.05 eV lower.", "−3": "It found no state more than 0.05 eV lower."}}, "g0w0": {"method": "Our DFT code ran G₀W₀ from r²SCAN, without spin–orbit coupling, on the host's own cell, with a k-mesh of 5×3×3, and on the defect's closed shells, with the supercell's 78 sites and one k-point. A closed shell's quasiparticle gives the level with the atoms held, and our own code corrects that for the cell's size, taking its charge as a point. VASP's energy of the relaxation that follows is added where an electron leaves, and subtracted where one arrives. A level that takes several electrons at once is the mean of its steps. These levels weren't converged in the cell's size or checked against measurements, and a d or f level can depend strongly on the functional from which G₀W₀ starts.", "host's_gap_eV": 12.54, "levels": {"(+3/+1)": {"r²SCAN's_level_as_percent_of_HSE06's_gap": 37, "G₀W₀'s_level_above_its_valence_band_eV": 5.35, "as_percent_of_its_gap": 43, "steps": [{"from_charge": 3, "to_charge": 2, "G₀W₀'s_level_with_the_atoms_held_eV": 10.05, "r²SCAN's_relaxation_energy_eV": 3.42, "change_in_a_larger_supercell_eV": -0.26}, {"from_charge": 1, "to_charge": 2, "G₀W₀'s_level_with_the_atoms_held_eV": 1.86, "r²SCAN's_relaxation_energy_eV": 2.57, "change_in_a_larger_supercell_eV": -0.11}]}, "(+1/0)": {"r²SCAN's_level_as_percent_of_HSE06's_gap": 64, "G₀W₀'s_level_above_its_valence_band_eV": 8.21, "as_percent_of_its_gap": 65, "steps": [{"from_charge": 1, "to_charge": 0, "G₀W₀'s_level_with_the_atoms_held_eV": 11.54, "r²SCAN's_relaxation_energy_eV": 3.3, "change_in_a_larger_supercell_eV": -0.03}]}, "(0/−1)": {"r²SCAN's_level_as_percent_of_HSE06's_gap": 79, "G₀W₀'s_level_above_its_valence_band_eV": 9.23, "as_percent_of_its_gap": 74, "steps": [{"from_charge": -1, "to_charge": 0, "G₀W₀'s_level_with_the_atoms_held_eV": 7.33, "r²SCAN's_relaxation_energy_eV": 1.85, "change_in_a_larger_supercell_eV": 0.05}]}, "(−1/−2)": {"r²SCAN's_level_as_percent_of_HSE06's_gap": 81, "G₀W₀'s_level_above_its_valence_band_eV": 9.78, "as_percent_of_its_gap": 78, "steps": [{"from_charge": -1, "to_charge": -2, "G₀W₀'s_level_with_the_atoms_held_eV": 13.01, "r²SCAN's_relaxation_energy_eV": 3.15, "change_in_a_larger_supercell_eV": -0.08}]}, "(−2/−3)": {"r²SCAN's_level_as_percent_of_HSE06's_gap": 91, "G₀W₀'s_level_above_its_valence_band_eV": 10.64, "as_percent_of_its_gap": 85, "steps": [{"from_charge": -3, "to_charge": -2, "G₀W₀'s_level_with_the_atoms_held_eV": 9.05, "r²SCAN's_relaxation_energy_eV": 1.55, "change_in_a_larger_supercell_eV": 0.04}]}}}}, "HSE06": {"method": {"name": "HSE06 supercell at one k-point, with the atoms relaxed from where r²SCAN left them after a search in PBEsol, and also from where the other hybrid did, and corrected for its size, with r²SCAN's changes of energy in a larger supercell of 192 atoms", "program": "Our DFT code, after the semilocal runs in VASP 6.6.1, with our own scripts for the search, the relaxations and the size correction", "known_error": "As it's run here, against 18 measured levels of s and p elements on a site (13 in Si or Ge), this method was 0.08 eV off on average, or 9% of the gap (36% at worst), and mostly too high, where guessing mid-gap is 32% off. That passed our mark. The tests of the method as it's run here weren't blind: the calculation, and our rules for which values count, were refined after results on those cases had been seen, though nothing was fitted to them."}, "values": {"host_band_gap_eV": 9.47, "stable_charges": [3, 1, 0, -1, -2, -3], "transition_levels": [{"charges": "+3/+1", "above_valence_band_eV": 3.78, "below_conduction_band_eV": 5.69}, {"charges": "+1/0", "above_valence_band_eV": 6.38, "below_conduction_band_eV": 3.08}, {"charges": "0/-1", "above_valence_band_eV": 7.37, "below_conduction_band_eV": 2.1}, {"charges": "-1/-2", "above_valence_band_eV": 7.72, "below_conduction_band_eV": 1.75}, {"charges": "-2/-3", "above_valence_band_eV": 8.59, "below_conduction_band_eV": 0.88}], "capture_of_a_carrier": {"charge_before": 0, "captures": "hole", "zero_phonon_line_eV": 6.38, "relaxation_energy_eV": 3.05, "mean_phonon_energy_meV": 41, "huang_rhys_factor": 74.3, "classical_barrier_to_nonradiative_capture_eV": 0.91, "emission_peak_if_radiative_eV": 3.33, "emission_width_at_300_K_eV": 1.03}}}, "DD-RSH-CAM": {"method": {"name": "DD-RSH-CAM supercell at one k-point, with the atoms relaxed from where r²SCAN left them after a search in PBEsol, and also from where the other hybrid did, and corrected for its size, with r²SCAN's changes of energy in a larger supercell of 192 atoms", "program": "Our DFT code, after the semilocal runs in VASP 6.6.1, with our own scripts for the search, the relaxations and the size correction", "known_error": "As it's run here, against 16 measured levels of s and p elements on a site (13 in Si or Ge), this method was 0.10 eV off on average, or 10% of the gap (42% at worst), and mostly too high, where guessing mid-gap is 31% off. That passed our mark. It gave no value for 2 more. The tests of the method as it's run here weren't blind: the calculation, and our rules for which values count, were refined after results on those cases had been seen, though nothing was fitted to them."}, "values": {"host_band_gap_eV": 14.21, "stable_charges": [3, 1, 0, -1, -2, -3, -4, -5], "transition_levels": [{"charges": "+3/+1", "above_valence_band_eV": 7.53, "below_conduction_band_eV": 6.68}, {"charges": "+1/0", "above_valence_band_eV": 9.98, "below_conduction_band_eV": 4.24}, {"charges": "0/-1", "above_valence_band_eV": 10.43, "below_conduction_band_eV": 3.79}, {"charges": "-1/-2", "above_valence_band_eV": 10.74, "below_conduction_band_eV": 3.47}, {"charges": "-2/-3", "above_valence_band_eV": 12.02, "below_conduction_band_eV": 2.19}, {"charges": "-3/-4", "above_valence_band_eV": 13.01, "below_conduction_band_eV": 1.21}, {"charges": "-4/-5", "above_valence_band_eV": 13.03, "below_conduction_band_eV": 1.18}], "capture_of_a_carrier": {"charge_before": 0, "captures": "hole", "zero_phonon_line_eV": 9.98, "relaxation_energy_eV": 4.15, "mean_phonon_energy_meV": 37, "huang_rhys_factor": 110.9, "classical_barrier_to_nonradiative_capture_eV": 2.04, "emission_peak_if_radiative_eV": 5.82, "emission_width_at_300_K_eV": 1.18}}}}, "agreement": "The functionals r²SCAN, HSE06 and DD-RSH-CAM agree that this defect can turn positive (a donor level) or negative (an acceptor level), but not on its charges: in r²SCAN and HSE06 it is stable at a charge of +3, +1, 0, −1, −2 and −3; in DD-RSH-CAM at +3, +1, 0, −1, −2, −3, −4 and −5. A level counts here however deep it is, and needn't dope the crystal. Of the levels that can be compared, (+3/+1) differs most: r²SCAN, HSE06 and DD-RSH-CAM put it 37%, 40% and 53% of the way up their gaps, and differ by 16% of the gap. These results aren't independent: the hybrids start from r²SCAN's structures and spins, or from each other's, and try no other charge, and r²SCAN takes HSE06's band edges.", "formation_energy_from_the_elements_in_mid_gap": {"about": "The guest comes from its element at 0 K, and any atom that it replaces returns to its own, so no compound limits their chemical potentials. The Fermi level is in the middle of HSE06's gap, and each method has its own lowest charge there. The elements have r²SCAN's structures and magnetic orders in each method, but for weak moments and moves worth under 0.05 eV, and any change that r²SCAN found in a larger supercell is added in each. Unless it's noted otherwise, the r²SCAN and rev-vdW-DF2 values are VASP's, shifted by our DFT code's difference from it on single points in r²SCAN. The HSE06 value comes from the same code and supercells as its levels, with no dispersion forces. The rev-vdW-DF2 value comes from single points in VASP on r²SCAN's structures and spins, at each charge within 0.5 eV of the lowest in r²SCAN. HSE06's and rev-vdW-DF2's formation energies haven't been checked against measurements.", "r²SCAN": {"program": "VASP, shifted towards our DFT code", "charge": 1, "energy_eV": 7.91}, "HSE06": {"program": "our DFT code", "charge": 1, "energy_eV": 7.58, "by_charge_with_fermi_level_at_valence_band_top_eV": {"+3": -4.71, "+1": 2.85, "0": 9.23, "−1": 16.6, "−2": 24.32, "−3": 32.91}}, "rev-vdW-DF2": {"program": "VASP, shifted towards our DFT code", "charge": 1, "energy_eV": 7.29}, "agreement": {"on_the_sign": "they agree", "spread_eV": 0.62, "spread_as_percent_of_the_mean_size": 8}}, "explaining_quantities": {"about": "These are for the first supercell, and the charges that came out stable, except those whose energy is only an estimate. Each functional relaxes from the last one's structure, and stops once it's predicted to gain under 8 meV more (16 in r²SCAN, after its first step), so distances may be a few hundredths of an Å off its own minimum, or still the last one's. One k-point can split bonds that should be equal, by as much as 6% for a soft centre in a narrow gap, and so a splitting of that size doesn't show a real distortion. A guest's move off its site may be false too. Orbitals are Kohn–Sham ones at the supercell's one k-point, which misses the band edges, and count from that functional's own valence-band top with no correction for the cell's charge, so they aren't transition levels. The nearest atoms needn't all be bonded.", "host_band_edges_on_r²SCAN's_structure_with_the_mean_potentials_aligned": {"r²SCAN": {"valence_band_top_eV": 0.0, "conduction_band_bottom_eV": 8.05}, "HSE06": {"valence_band_top_eV": -1.13, "conduction_band_bottom_eV": 8.34}}, "host_static_permittivity_in_r²SCAN_principal_values": [4.6, 5.4, 5.4], "r²SCAN": {"moments_and_shares": "within VASP's atomic spheres", "nearest_atoms_of_the_replaced_atom_Å": {"F": [1.98, 1.98, 1.99, 1.99, 1.99, 1.99]}, "by_charge": {"+3": {"nearest_atoms_Å": {"F": [1.61, 1.62, 1.62, 1.62, 1.62, 1.62]}, "guest_off_its_site_Å": 0.0, "largest_move_of_a_host_atom_Å": 0.39, "the_cell's_moment_μB": 0, "highest_filled_orbital": {"eV": -0.21, "percent_on_the_guest": 0}, "lowest_empty_orbital": {"eV": 7.22, "percent_on_the_guest": 37}}, "+1": {"nearest_atoms_Å": {"F": [1.7, 1.71, 1.94, 1.98, 2.29, 2.3]}, "guest_off_its_site_Å": 0.04, "largest_move_of_a_host_atom_Å": 0.35, "the_cell's_moment_μB": 0, "highest_filled_orbital": {"eV": 1.68, "percent_on_the_guest": 33}, "lowest_empty_orbital": {"eV": 7.55, "percent_on_the_guest": 60}}, "0": {"nearest_atoms_Å": {"F": [2.0, 2.01, 2.02, 2.06, 2.49, 2.5]}, "guest_off_its_site_Å": 0.01, "largest_move_of_a_host_atom_Å": 0.52, "the_cell's_moment_μB": 1, "moment_on_the_guest_μB": 0.44, "highest_filled_orbital": {"eV": 4.16, "percent_on_the_guest": 64}, "lowest_empty_orbital": {"eV": 6.36, "percent_on_the_guest": 70}}, "-1": {"nearest_atoms_Å": {"F": [2.07, 2.09, 2.1, 2.17, 2.84, 2.85]}, "guest_off_its_site_Å": 0.03, "largest_move_of_a_host_atom_Å": 0.88, "the_cell's_moment_μB": 0, "highest_filled_orbital": {"eV": 5.63, "percent_on_the_guest": 74}, "lowest_empty_orbital": {"eV": 7.71, "percent_on_the_guest": 63}}, "-2": {"nearest_atoms_Å": {"F": [1.79, 2.36, 2.74, 2.91], "Mg": [2.49, 2.87]}, "guest_off_its_site_Å": 1.22, "largest_move_of_a_host_atom_Å": 1.24, "the_cell's_moment_μB": 1, "moment_on_the_guest_μB": 0.39, "highest_filled_orbital": {"eV": 5.54, "percent_on_the_guest": 68}, "lowest_empty_orbital": {"eV": 7.16, "percent_on_the_guest": 70}}, "-3": {"nearest_atoms_Å": {"F": [1.82, 2.96, 2.97, 3.0], "Mg": [2.43, 2.45]}, "guest_off_its_site_Å": 1.37, "largest_move_of_a_host_atom_Å": 1.95, "the_cell's_moment_μB": 0, "highest_filled_orbital": {"eV": 5.71, "percent_on_the_guest": 68}, "lowest_empty_orbital": {"eV": 8.49, "percent_on_the_guest": 50}}}}, "HSE06": {"moments_and_shares": "Hirshfeld's and Voronoi's, in our DFT code", "nearest_atoms_of_the_replaced_atom_Å": {"F": [1.98, 1.98, 1.99, 1.99, 1.99, 1.99]}, "by_charge": {"+3": {"nearest_atoms_Å": {"F": [1.61, 1.61, 1.61, 1.61, 1.61, 1.61]}, "guest_off_its_site_Å": 0.0, "largest_move_of_a_host_atom_Å": 0.4, "the_cell's_moment_μB": 0, "highest_filled_orbital": {"eV": -0.21, "percent_on_the_guest": 0}, "lowest_empty_orbital": {"eV": 9.04, "percent_on_the_guest": 16}}, "+1": {"nearest_atoms_Å": {"F": [1.68, 1.68, 1.92, 1.95, 2.27, 2.28]}, "guest_off_its_site_Å": 0.04, "largest_move_of_a_host_atom_Å": 0.35, "the_cell's_moment_μB": 0, "highest_filled_orbital": {"eV": 2.47, "percent_on_the_guest": 38}, "lowest_empty_orbital": {"eV": 9.61, "percent_on_the_guest": 37}}, "0": {"nearest_atoms_Å": {"F": [1.98, 1.98, 1.99, 2.02, 2.47, 2.48]}, "guest_off_its_site_Å": 0.01, "largest_move_of_a_host_atom_Å": 0.5, "the_cell's_moment_μB": 1, "moment_on_the_guest_μB": 0.72, "highest_filled_orbital": {"eV": 4.83, "percent_on_the_guest": 63}, "lowest_empty_orbital": {"eV": 7.96, "percent_on_the_guest": 63}}, "-1": {"nearest_atoms_Å": {"F": [2.05, 2.07, 2.08, 2.13, 2.82, 2.83]}, "guest_off_its_site_Å": 0.03, "largest_move_of_a_host_atom_Å": 0.85, "the_cell's_moment_μB": 0, "highest_filled_orbital": {"eV": 6.23, "percent_on_the_guest": 69}, "lowest_empty_orbital": {"eV": 9.49, "percent_on_the_guest": 51}}, "-2": {"nearest_atoms_Å": {"F": [1.76, 2.35, 2.71, 2.89], "Mg": [2.48, 2.89]}, "guest_off_its_site_Å": 1.21, "largest_move_of_a_host_atom_Å": 1.22, "the_cell's_moment_μB": 1, "moment_on_the_guest_μB": 0.7, "highest_filled_orbital": {"eV": 6.14, "percent_on_the_guest": 63}, "lowest_empty_orbital": {"eV": 8.57, "percent_on_the_guest": 61}}, "-3": {"nearest_atoms_Å": {"F": [1.79, 2.93, 2.95, 2.97], "Mg": [2.44, 2.46]}, "guest_off_its_site_Å": 1.34, "largest_move_of_a_host_atom_Å": 1.91, "the_cell's_moment_μB": 0, "highest_filled_orbital": {"eV": 6.3, "percent_on_the_guest": 62}, "lowest_empty_orbital": {"eV": 10.14, "percent_on_the_guest": 40}}}}, "DD-RSH-CAM": {"moments_and_shares": "Hirshfeld's and Voronoi's, in our DFT code", "nearest_atoms_of_the_replaced_atom_Å": {"F": [1.99, 1.99, 1.99, 1.99, 1.99, 1.99]}, "by_charge": {"+3": {"nearest_atoms_Å": {"F": [1.58, 1.58, 1.58, 1.58, 1.58, 1.58]}, "guest_off_its_site_Å": 0.0, "largest_move_of_a_host_atom_Å": 0.43, "the_cell's_moment_μB": 0, "highest_filled_orbital": {"eV": -0.2, "percent_on_the_guest": 0}, "lowest_empty_orbital": {"eV": 14.21, "percent_on_the_guest": 4}}, "+1": {"nearest_atoms_Å": {"F": [1.6, 1.6, 1.88, 1.95, 2.38, 2.38]}, "guest_off_its_site_Å": 0.03, "largest_move_of_a_host_atom_Å": 0.43, "the_cell's_moment_μB": 0, "highest_filled_orbital": {"eV": 3.71, "percent_on_the_guest": 48}, "lowest_empty_orbital": {"eV": 14.65, "percent_on_the_guest": 10}}, "0": {"nearest_atoms_Å": {"F": [1.95, 1.98, 1.99, 2.01, 2.51, 2.52]}, "guest_off_its_site_Å": 0.01, "largest_move_of_a_host_atom_Å": 0.54, "the_cell's_moment_μB": 1, "moment_on_the_guest_μB": 0.75, "highest_filled_orbital": {"eV": 5.74, "percent_on_the_guest": 67}, "lowest_empty_orbital": {"eV": 12.64, "percent_on_the_guest": 64}}, "-1": {"nearest_atoms_Å": {"F": [2.07, 2.08, 2.11, 2.16, 2.83, 2.83]}, "guest_off_its_site_Å": 0.04, "largest_move_of_a_host_atom_Å": 0.86, "the_cell's_moment_μB": 0, "highest_filled_orbital": {"eV": 7.59, "percent_on_the_guest": 72}, "lowest_empty_orbital": {"eV": 14.26, "percent_on_the_guest": 50}}, "-2": {"nearest_atoms_Å": {"F": [1.71, 2.4, 2.77, 2.91], "Mg": [2.51, 2.95]}, "guest_off_its_site_Å": 1.22, "largest_move_of_a_host_atom_Å": 1.14, "the_cell's_moment_μB": 1, "moment_on_the_guest_μB": 0.72, "highest_filled_orbital": {"eV": 7.87, "percent_on_the_guest": 66}, "lowest_empty_orbital": {"eV": 13.53, "percent_on_the_guest": 60}}, "-3": {"nearest_atoms_Å": {"F": [1.74, 2.95, 2.96, 3.02], "Mg": [2.45, 2.47]}, "guest_off_its_site_Å": 1.38, "largest_move_of_a_host_atom_Å": 1.87, "the_cell's_moment_μB": 0, "highest_filled_orbital": {"eV": 8.16, "percent_on_the_guest": 64}, "lowest_empty_orbital": {"eV": 15.14, "percent_on_the_guest": 21}}, "-4": {"nearest_atoms_Å": {"Mg": [2.58, 2.62, 2.62, 2.72, 2.81], "F": [2.7, 2.71, 2.88, 2.92, 2.92, 2.93]}, "guest_off_its_site_Å": 1.79, "largest_move_of_a_host_atom_Å": 1.34, "the_cell's_moment_μB": 1, "moment_on_the_guest_μB": 0.73, "highest_filled_orbital": {"eV": 7.91, "percent_on_the_guest": 64}, "lowest_empty_orbital": {"eV": 13.32, "percent_on_the_guest": 60}}, "-5": {"nearest_atoms_Å": {"Mg": [2.53, 2.53, 2.53, 2.56, 2.62, 2.88], "F": [2.79, 2.85, 2.96, 2.97, 3.0, 3.01]}, "guest_off_its_site_Å": 1.89, "largest_move_of_a_host_atom_Å": 1.38, "the_cell's_moment_μB": 0, "highest_filled_orbital": {"eV": 7.99, "percent_on_the_guest": 63}, "lowest_empty_orbital": {"eV": 15.16, "percent_on_the_guest": 2}}}}}, "structure": {"host": {"relaxed_in": "r²SCAN", "relaxed_by": "our DFT code", "cell": {"a": 4.619, "c": 3.045}, "sites": [["Mg", "2a", 0, 0, 0], ["F", "4f", 0.303, 0.303, 0]], "starting_structure": "a measured one from the Crystallography Open Database"}, "defect_in_r²SCAN": {"supercell_vectors_Å": [[9.239, 0.0, -3.045], [0.0, 4.619, -9.134], [4.619, 9.239, 0.0]], "the_16_nearest_atoms_from_the_guest_by_charge_Å": {"+3": [["F", 1.14, 1.14, 0.0], ["F", -1.14, -1.15, 0.0], ["F", 0.79, -0.79, -1.17], ["F", 0.79, -0.79, 1.17], ["F", -0.79, 0.79, 1.17], ["F", -0.79, 0.79, -1.17], ["Mg", 0.0, 0.0, -3.22], ["Mg", 0.0, -0.01, 3.22], ["F", -1.4, 3.19, 0.01], ["F", 1.41, -3.2, -0.01], ["F", -3.23, 1.41, 0.02], ["F", 3.23, -1.42, -0.02], ["F", 1.37, 1.35, 2.97], ["F", -1.37, -1.36, -2.97], ["F", 1.38, 1.35, -2.99], ["F", -1.38, -1.36, 2.99]], "+1": [["F", -0.83, 0.83, 1.23], ["F", -0.84, 0.84, -1.24], ["F", 1.25, 1.49, 0.0], ["F", -1.53, -1.26, 0.01], ["F", 0.96, -0.96, 1.85], ["F", 0.96, -0.96, -1.86], ["Mg", 0.02, -0.03, 3.18], ["Mg", 0.03, -0.03, -3.2], ["F", 1.35, -3.16, -0.01], ["F", 3.16, -1.37, -0.01], ["F", -1.43, 3.22, 0.0], ["F", -3.24, 1.42, 0.0], ["F", 1.32, 1.46, 3.03], ["Mg", 2.31, -2.32, 1.53], ["F", 1.34, 1.44, -3.04], ["Mg", 2.3, -2.31, -1.56]], "0": [["F", -1.42, -1.41, 0.0], ["F", 1.42, 1.41, -0.01], ["F", -0.87, 0.87, 1.6], ["F", 0.88, -0.89, -1.63], ["F", 1.06, -1.07, 1.98], ["F", -1.04, 1.08, -2.0], ["Mg", 0.03, -0.03, 3.15], ["Mg", -0.01, 0.02, -3.16], ["F", -3.19, 1.38, -0.01], ["F", -1.38, 3.19, -0.01], ["F", 1.4, -3.2, 0.0], ["F", 3.2, -1.39, 0.0], ["Mg", -2.32, 2.31, 1.5], ["Mg", 2.32, -2.32, -1.52], ["Mg", 2.34, 2.32, 1.54], ["Mg", -2.33, -2.32, -1.55]], "-1": [["F", -1.46, -1.47, 0.0], ["F", 1.48, 1.47, -0.04], ["F", -0.91, 0.92, 1.65], ["F", 0.95, -0.94, -1.71], ["F", 1.21, -1.2, 2.28], ["F", -1.09, 1.23, -2.33], ["Mg", 0.04, -0.03, 3.1], ["Mg", 0.02, 0.01, -3.15], ["F", -3.2, 1.4, -0.03], ["F", -1.38, 3.22, -0.02], ["F", 1.43, -3.23, -0.02], ["F", 3.25, -1.42, -0.02], ["Mg", -2.3, 2.31, 1.48], ["Mg", -2.31, -2.31, -1.56], ["Mg", 2.36, 2.29, 1.5], ["Mg", -2.29, -2.34, 1.55]], "-2": [["F", 1.51, -0.42, -0.87], ["F", -1.68, -0.03, 1.66], ["Mg", 1.63, 1.25, 1.42], ["F", 0.36, -2.17, 1.63], ["Mg", 1.83, 1.26, -1.82], ["F", -1.84, -0.12, -2.25], ["F", -2.04, 2.23, -0.18], ["F", 0.26, -2.27, -2.02], ["Mg", -0.6, -1.07, 2.84], ["F", 0.36, 2.78, 1.41], ["F", 0.8, 0.33, 3.02], ["F", 0.36, 2.64, -1.75], ["F", -2.09, -2.51, -0.16], ["F", 2.58, 2.13, -0.19], ["F", 3.09, -0.13, 1.36], ["F", 0.84, 0.34, -3.3]], "-3": [["F", -1.31, 1.26, 0.08], ["Mg", -1.31, -1.38, 1.51], ["Mg", -1.27, -1.35, -1.6], ["F", 0.03, 2.21, -1.97], ["F", 0.16, 2.32, 1.84], ["F", 2.37, 0.11, 1.84], ["F", 2.31, 0.08, -1.95], ["Mg", 0.97, 0.92, 2.77], ["F", -0.43, -0.46, 3.12], ["F", -2.73, 0.02, -1.7], ["F", -2.82, -0.06, 1.55], ["F", 0.06, -2.84, 1.53], ["Mg", 0.99, 0.94, -2.95], ["F", -2.25, -2.34, -0.08], ["F", 2.37, -2.23, -0.05], ["F", 0.08, -2.82, -1.63]]}}}, "notes": {"on all the methods": ["Charges from +3 to −5 were calculated, in a supercell of 78 atoms whose images lie 9.7 Å apart. There, at one mean-value k-point, away from Γ, VASP relaxed 144 defect structures with PBEsol, and then, with r²SCAN, the best at each charge that the defect held. A relaxation stops, often at its first step in the second functional, once it is predicted to gain under 4 meV more in the first or 8 meV in the second (16 after its first step), and that gain is counted. One that runs out of steps may have up to 50 meV left. The size correction (after Kumagai and Oba) uses a static permittivity of 4.6 to 5.4 by axis. Of the structures in PBEsol, 80 began from random distortions, at charges of +3, +1, 0, −1, −2, −3, −4 and −5, and one of these came to no usable end. Where PBEsol left other forms near the best there, the lowest few were relaxed in r²SCAN too. Last, 18 in PBEsol began from the best structure of a nearby charge, which led to a lower state at a charge of −2. That stage, with its finds carried to nearby charges, lowered the first supercell's own state by 0.07 eV at −2 and 0.14 eV at −3. Since the first supercell's size can decide between close structures, four more of them, at charges of −1 and −4, were relaxed in r²SCAN in a larger one too. No clearly lower state came of that.", "Only the nearest neighbours are listed, so longer bonds may be left out.", "Every value leaves out spin–orbit coupling, which in r²SCAN hardly changes the host's gap.", "The host was relaxed with its symmetry kept. On a coarser k-mesh that both codes took, VASP's gap with the supercell's PAW files differs from our DFT code's in HSE06 by −0.035 eV (−0.4%), and in DD-RSH-CAM by −0.087 eV (−0.6%). The conduction-band bottom is set by our DFT code's gap, so depths below it from VASP's cells would change by as much against VASP's own.", "DD-RSH-CAM's share of exact exchange comes from the electronic permittivity in r²SCAN, and wasn't made self-consistent. Fitted to the screening in the random-phase approximation on r²SCAN's bands, its inverse range is 1.53 Å⁻¹.", "The search can still miss a lower structure. In 91 settled defects of a random sample, twelve further random starting structures at each charge that they held lowered the least energy at some Fermi level by over 0.1 eV in 11, in r²SCAN's first supercell. The median of those falls was 0.4 eV (17% of the gap), and the largest 1.9 eV. Counting unstable charges too, 27 of 424 states fell by over 0.1 eV. This record's values include no such further random structures.", "At a charge of −2 and −3, the search's last stage replaced its earlier state, for a gain of under 0.5 eV. That earlier state could still be the lower in a larger supercell or a hybrid.", "To scale any error here, 0.1 eV is 1.1% of this crystal's gap in HSE06. The tests and other runs of ours that the methods' notes cite mostly used earlier builds of the programs."], "on r²SCAN": ["Aligned by the mean electrostatic potential, HSE06's valence-band top lies 1.13 eV below r²SCAN's, and its conduction-band bottom 0.29 eV above r²SCAN's, whose gap is 8.05 eV with the supercell's settings. Unless it is said below, a deep level stays put while those edges move, so its depth changes by that edge's shift.", "With r²SCAN, VASP also relaxed the states that are stable or nearly so in a larger supercell, of 192 atoms whose images lie 13.1 Å apart, and corrected them likewise. That changed their energies by +0.36 eV at +3, +0.10 eV at +2, 0.00 eV at +1, −0.03 eV at 0, +0.02 eV at −1, −0.06 eV at −2, −0.02 eV at −3, +0.19 eV at −4 and +0.33 eV at −5. The results include those changes, while the structures and the relaxation that follows a capture are the first cell's. Any other charge takes the change of the nearest one that was repeated. Counting from the valence-band top, the first cell alone gave (+3/+1) at 3.65 eV; (+1/0) at 6.13 eV; (0/−1) at 7.39 eV; (−1/−2) at 7.71 eV; (−2/−3) at 8.62 eV; (−3/−4) at 9.28 eV. A still larger cell might move (+3/+1) by up to as much again, either way.", "The level (+3/+1) takes more than one electron at once (negative U), and there the charge +2 lies 0.58 eV higher.", "At a charge of +3, it has 6 F at 1.62 Å, where Mg had 6 F at 1.99 Å. At a charge of +1, it has 4 F at 1.70 to 1.98 Å, where Mg had 6 F at 1.99 Å (of which 2 F are now 2.30 Å away). At a charge of 0, with one unpaired electron and 72% of the atoms' spin on one P, it has 4 F at 2.00 to 2.06 Å, where Mg had 6 F at 1.99 Å (of which 2 F are now 2.49 Å away). At a charge of −1, it has 4 F at 2.07 to 2.17 Å, where Mg had 6 F at 1.99 Å (of which 2 F are now 2.85 Å away), and 2 F atoms have moved 0.9 Å away from the defect's site. At a charge of −2, with one unpaired electron and 75% of the atoms' spin on one P, it has 1 F at 1.79 Å, where Mg had 6 F at 1.99 Å (of which 5 F are now 2.36 to 3.27 Å away), and lies 1.2 Å off the site, and one F atom has moved 1.2 Å off its site.", "At a charge of −5 it or the atoms near it can rearrange, but the best such structure that was found misses being stable by 0.36 eV where it comes nearest: it has 6 Mg at 2.50 to 2.80 Å and 6 F at 2.77 to 3.04 Å, where Mg had 6 F at 1.99 Å (of which 3 F are now 3.37 to 3.67 Å away), and lies 1.8 Å off the site, and 2 F atoms have moved 1.3 Å off their sites.", "At a charge of 0 the defect can capture a hole from the valence-band top, which frees 6.10 eV. The atoms then move, by 4.9 amu^½ Å in mass-weighted distance, and give 2.84 eV to phonons, so the emission peaks at 3.26 eV. Of that relaxation, 0.68 eV is the correction for the cell's size, mostly for the ions' polarisation beyond it. The motion and its forces are only those within the cell. By the forces that set off that motion, the phonons' mean energy is 42 meV, and so the Huang–Rhys factor is 68. That makes the band 0.81 eV wide at half its height in the cold, and 0.99 eV at 300 K. The two states' parabolas cross 0.93 eV up, which is the classical barrier to capture without light. Any error in HSE06's gap passes into these energies. Stiff modes rule the phonons' mean energy, so the Huang–Rhys factor is a lower bound. The hole is taken from its band's edge, though by this method it first traps itself in this crystal, by 1.42 eV, which would lower the zero-phonon line by as much. In our tests of an earlier version of this method in GaN, emission peaks were 0.15 to 0.9 eV too low, or 4 to 26% of its gap.", "F₂ is taken as no richer than at 1000 K and 1 bar, and all else is at 0 K. With the Fermi level less than 2.85 eV above the valence-band top, or less than 0.07 eV below the conduction-band bottom, its energy is below zero, so it would form until it had pushed the Fermi level back.", "The size correction reaches 7.2 eV in the first supercell, so the energy at a charge of +3, +2, −3, −4 and −5 is less sure. The charge −1 is stable by only 0.10 eV, which is within this method's error, so it may not be stable at all. Its structure at a charge of −3 isn't described here, and may differ by bonds that are broken or made. HSE06 often makes so wide a gap too narrow, by a few tenths of an eV or, in the widest, by over 2 eV, so levels may lie further from one edge or both than is given, and one just inside the true gap may be missed. The edges' error also passes into the formation energies of charged states, and of those with a shallow or localised carrier.", "The chemical potentials rest on energies at 0 K in r²SCAN, by our DFT code, of the elements, the host and any competing phases, each relaxed within its symmetry and searched for lower magnetic states in small cells. Those phases were picked from lists of known and predicted crystals by earlier calculations and learned potentials' estimates, so one may have been missed. Unmeasured cells that seem to be only the host with a little of the guest weren't counted.", "The potentials depend on a compound that is made of molecules, and is counted as a solid at 0 K. If it's a gas in a real growth, the defect's cost could differ by an eV or more."], "on HSE06": ["Our DFT code then relaxed the perfect cell and ten of the defect's structures in HSE06, on the same lattice. The perfect cell's atoms hardly moved. The valence-band top and the gap of 9.47 eV are HSE06's by our DFT code for the crystal's own cell, whose atoms were relaxed likewise, but on a k-mesh and with its symmetry kept. That hardly changed the gap.", "At each structure's end our DFT code searched for a lower electronic state, with the net spin free. The atoms were held in that search, so it can miss a state that is lower only once they have moved. For the states that count it found none more than 0.03 eV lower.", "At a charge of −5 the defect was also relaxed from the structure and spin that it has in DD-RSH-CAM, which gave no clearly lower state that it holds tightly.", "With r²SCAN, VASP also relaxed the states that are stable or nearly so in a larger supercell, of 192 atoms whose images lie 13.1 Å apart, and corrected them likewise. That changed their energies by +0.36 eV at +3, +0.10 eV at +2, 0.00 eV at +1, −0.03 eV at 0, +0.02 eV at −1, −0.06 eV at −2, −0.02 eV at −3, +0.19 eV at −4 and +0.33 eV at −5. HSE06 wasn't run in that cell, and its energies at those charges are given the same changes. A still larger cell might move a level by up to as much again, either way. Any other charge takes the change of the nearest one that was repeated.", "As the Fermi level rises through the gap, the defect's charge goes from +3 to +1, then 0, then −1, then −2, then −3. (+3/+1) lies 3.78 eV above the valence-band top and 5.69 eV below the conduction-band bottom. It takes more than one electron at once (negative U), and there the charge +2 lies 0.82 eV higher. (+1/0) lies 6.38 eV above the valence-band top and 3.08 eV below the conduction-band bottom. (0/−1) lies 7.37 eV above the valence-band top and 2.10 eV below the conduction-band bottom. (−1/−2) lies 7.72 eV above the valence-band top and 1.75 eV below the conduction-band bottom. (−2/−3) lies 8.59 eV above the valence-band top and 0.88 eV below the conduction-band bottom.", "Counting from the valence-band top, the study from r²SCAN's energies, in the same gap, has (+3/+1) at 3.46 eV; (+1/0) at 6.10 eV; (0/−1) at 7.44 eV; (−1/−2) at 7.63 eV; (−2/−3) at 8.65 eV.", "At a charge of +3, it has 6 F at 1.61 Å, where Mg had 6 F at 1.99 Å. At a charge of +1, it has 4 F at 1.68 to 1.95 Å, where Mg had 6 F at 1.99 Å (of which 2 F are now 2.27 Å away). At a charge of 0, with one unpaired electron and 72% of the atoms' spin on one P, it has 4 F at 1.98 to 2.02 Å, where Mg had 6 F at 1.99 Å (of which 2 F are now 2.48 Å away). At a charge of −1, it has 4 F at 2.05 to 2.13 Å, where Mg had 6 F at 1.99 Å (of which 2 F are now 2.82 Å away), and 2 F atoms have moved 0.8 to 0.9 Å away from the defect's site. At a charge of −2, with one unpaired electron and 70% of the atoms' spin on one P, it has 1 F at 1.76 Å, where Mg had 6 F at 1.99 Å (of which 5 F are now 2.35 to 3.26 Å away), and lies 1.2 Å off the site, and one F atom has moved 1.2 Å off its site.", "At a charge of −5 it can rearrange, but the best such structure that was found misses being stable by 0.47 eV where it comes nearest: it has 6 Mg at 2.49 to 2.79 Å and 6 F at 2.74 to 3.03 Å, where Mg had 6 F at 1.99 Å (of which 3 F are now 3.36 to 3.66 Å away), and lies 1.8 Å off the site, and 2 F atoms have moved 1.3 Å off their sites.", "The defect's own relaxation in HSE06 gained 0.01 eV at +3, 0.02 eV at +2, 0.04 eV at +1, 0.02 eV at 0, 0.02 eV at −1, 0.01 eV at −2, 0.02 eV at −3, 0.01 eV at −4 and 0.02 eV at −5.", "At a charge of 0 the defect can capture a hole from the valence-band top, which frees 6.38 eV. The atoms then move, by 5.1 amu^½ Å in mass-weighted distance, and give 3.05 eV to phonons, so the emission peaks at 3.33 eV. Of that relaxation, 0.70 eV is the correction for the cell's size, mostly for the ions' polarisation beyond it. The motion and its forces are only those within the cell. By the forces that set off that motion, the phonons' mean energy is 41 meV, and so the Huang–Rhys factor is 74. That makes the band 0.83 eV wide at half its height in the cold, and 1.03 eV at 300 K. The two states' parabolas cross 0.91 eV up, which is the classical barrier to capture without light. Any error in HSE06's gap passes into these energies. Stiff modes rule the phonons' mean energy, so the Huang–Rhys factor is a lower bound. This hybrid's light, as it's calculated here, wasn't checked against measurement.", "HSE06 often makes so wide a gap too narrow, by a few tenths of an eV or, in the widest, by over 2 eV, so levels may lie further from one edge or both than is given, and one just inside the true gap may be missed."], "on DD-RSH-CAM": ["Our DFT code then relaxed the perfect cell and ten of the defect's structures in DD-RSH-CAM, on the same lattice. The perfect cell's atoms moved by up to 0.01 Å, which gained 0.03 eV, and the defect's structures were given the same moves beforehand. The valence-band top and the gap of 14.21 eV are DD-RSH-CAM's by our DFT code for the crystal's own cell, whose atoms were relaxed likewise, but on a k-mesh and with its symmetry kept. That widened the gap by 0.01 eV. DD-RSH-CAM's share of exact exchange falls from 100% at short range to 51% at long range, which is the inverse of the crystal's electronic permittivity, and is half way between at 0.3 Å.", "At each structure's end our DFT code searched for a lower electronic state, with the net spin free. The atoms were held in that search, so it can miss a state that is lower only once they have moved. For the states that count it found none more than 0.03 eV lower.", "At a charge of −5 the defect was also relaxed from the structure and spin that it has in HSE06, which gave no clearly lower state that it holds tightly.", "With r²SCAN, VASP also relaxed the states that are stable or nearly so in a larger supercell, of 192 atoms whose images lie 13.1 Å apart, and corrected them likewise. That changed their energies by +0.36 eV at +3, +0.10 eV at +2, 0.00 eV at +1, −0.03 eV at 0, +0.02 eV at −1, −0.06 eV at −2, −0.02 eV at −3, +0.19 eV at −4 and +0.33 eV at −5. DD-RSH-CAM wasn't run in that cell, and its energies at those charges are given the same changes. A still larger cell might move a level by up to as much again, either way. Any other charge takes the change of the nearest one that was repeated.", "As the Fermi level rises through the gap, the defect's charge goes from +3 to +1, then 0, then −1, then −2, then −3, then −4, then −5. (+3/+1) lies 7.53 eV above the valence-band top and 6.68 eV below the conduction-band bottom. It takes more than one electron at once (negative U), and there the charge +2 lies 1.13 eV higher. (+1/0) lies 9.98 eV above the valence-band top and 4.24 eV below the conduction-band bottom. (0/−1) lies 10.43 eV above the valence-band top and 3.79 eV below the conduction-band bottom. (−1/−2) lies 10.74 eV above the valence-band top and 3.47 eV below the conduction-band bottom. (−2/−3) lies 12.02 eV above the valence-band top and 2.19 eV below the conduction-band bottom. (−3/−4) lies 13.01 eV above the valence-band top and 1.21 eV below the conduction-band bottom. (−4/−5) lies 13.03 eV above the valence-band top and 1.18 eV below the conduction-band bottom.", "Counting from the valence-band top, the study from r²SCAN's energies, in HSE06's gap of 9.5 eV, has (+3/+1) at 3.46 eV; (+1/0) at 6.10 eV; (0/−1) at 7.44 eV; (−1/−2) at 7.63 eV; (−2/−3) at 8.65 eV. That puts (+3/+1) 6.00 eV, (+1/0) 3.36 eV, (0/−1) 2.03 eV, (−1/−2) 1.83 eV and (−2/−3) 0.82 eV below HSE06's conduction-band bottom.", "At a charge of +3, it has 6 F at 1.58 Å, where Mg had 6 F at 1.99 Å. At a charge of +1, it has 4 F at 1.60 to 1.95 Å, where Mg had 6 F at 1.99 Å (of which 2 F are now 2.38 Å away). At a charge of 0, with one unpaired electron and 75% of the atoms' spin on one P, it has 4 F at 1.95 to 2.01 Å, where Mg had 6 F at 1.99 Å (of which 2 F are now 2.52 Å away). At a charge of −1, it has 4 F at 2.07 to 2.16 Å, where Mg had 6 F at 1.99 Å (of which 2 F are now 2.83 Å away), and 2 F atoms have moved 0.9 Å away from the defect's site. At a charge of −2, with one unpaired electron and 73% of the atoms' spin on one P, it has 1 F at 1.71 Å, where Mg had 6 F at 1.99 Å (of which 5 F are now 2.40 to 3.36 Å away), and lies 1.2 Å off the site, and one F atom has moved 1.1 Å off its site.", "The defect's own relaxation in DD-RSH-CAM gained 0.21 eV at +3, 0.31 eV at +2, 0.31 eV at +1, 0.05 eV at 0, 0.03 eV at −1, 0.15 eV at −2, 0.14 eV at −3, 0.17 eV at −4 and 0.20 eV at −5.", "At a charge of 0 the defect can capture a hole from the valence-band top, which frees 9.98 eV. The atoms then move, by 5.8 amu^½ Å in mass-weighted distance, and give 4.15 eV to phonons, so the emission peaks at 5.82 eV. Of that relaxation, 0.75 eV is the correction for the cell's size, mostly for the ions' polarisation beyond it. The motion and its forces are only those within the cell. By the forces that set off that motion, the phonons' mean energy is 37 meV, and so the Huang–Rhys factor is 111. That makes the band 0.93 eV wide at half its height in the cold, and 1.18 eV at 300 K. The two states' parabolas cross 2.0 eV up, which is the classical barrier to capture without light. Any error in DD-RSH-CAM's gap passes into these energies. Stiff modes rule the phonons' mean energy, so the Huang–Rhys factor is a lower bound. This hybrid's light, as it's calculated here, wasn't checked against measurement.", "At a charge of −5 the correction for the cell's size is 7.9 eV. It takes the charge as a point, and hasn't been tested here at so high a charge, so what rests on that state is less sure than usual.", "The charge −4 is stable by only 0.01 eV, which is within this method's error, so it may not be stable at all. In our tests on seven alkali halides, DD-RSH-CAM's gap was within 0.45 eV of the measured one in five, and 0.8 and 1.3 eV too wide in the two fluorides. So this gap may be too wide, and levels may lie nearer one edge or both than is given."]}, "run_times": ["HSE06 single point, with a search for lower states, in our DFT code, 2 runs (78 atoms): 122 to 225 s each on 8 vCPUs (AMD EPYC, Intel Xeon).", "HSE06 relaxation, with a search for lower states, in our DFT code, 11 runs (78 atoms): 119 to 836 s each on 8 vCPUs (AMD EPYC, Intel Xeon).", "HSE06 band edges of the host in our DFT code (6 atoms): 5 s on 16 vCPUs (AMD EPYC).", "HSE06 relaxation of the host's own cell in our DFT code (6 atoms): 10 s on 8 vCPUs (AMD EPYC).", "HSE06 band edges of the host in our DFT code (6 atoms): 11 s on 8 vCPUs (AMD EPYC).", "DD-RSH-CAM single point, with a search for lower states, in our DFT code, 2 runs (78 atoms): 418 to 546 s each on 8 vCPUs (AMD EPYC, Intel Xeon).", "DD-RSH-CAM relaxation, with a search for lower states, in our DFT code, 11 runs (78 atoms): 270 to 2,687 s each on 8 vCPUs (AMD EPYC, Intel Xeon).", "DD-RSH-CAM band edges of the host in our DFT code (6 atoms): 10 s on 16 vCPUs (AMD EPYC).", "DD-RSH-CAM relaxation of the host's own cell in our DFT code (6 atoms): 80 s on 8 vCPUs (Intel Xeon).", "DD-RSH-CAM band edges of the host in our DFT code (6 atoms): 14 s on 8 vCPUs (AMD EPYC).", "HSE06 single point of a reference in our DFT code, 2 runs (2 to 4 atoms): 20 to 24 s each on 8 vCPUs (AMD EPYC).", "r²SCAN single point, with a search for lower states, in our DFT code, 7 runs (78 atoms): 30 to 174 s each on 8 vCPUs (AMD EPYC, Intel Xeon).", "r²SCAN single point of a reference in our DFT code, 2 runs (2 to 4 atoms): 4 to 7 s each on 8 vCPUs (AMD EPYC, Intel Xeon).", "G₀W₀ of the host in our DFT code (6 atoms): 6 s on 16 vCPUs (AMD EPYC).", "G₀W₀ of a doped supercell in our DFT code, 4 runs (78 atoms): 143 to 488 s each on 16 vCPUs (Intel Xeon)."]}